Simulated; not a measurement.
{"formula": "AgGaAl14", "space_group": "Amm2", "property": "Bader charges", "method": {"name": "r²SCAN, with Bader's analysis of the density", "program": "our DFT code", "known_error": "In our tests on over 100 crystals, our DFT code's and VASP's mean charges of an element differed by 0.01 e in the median, and by about 0.3 e at most, in perchlorates, where our DFT code's match a calculation with all the electrons."}, "notes": ["Sites are numbered by element in the order of the structure's list, and are given only where an element's atoms differ by 0.05 e or more.", "A Bader charge is not an oxidation state: in a salt it's usually smaller, and in an alloy it also counts how the atoms share the space.", "Our own script averages the atoms' charges, and gives any maximum of the density on a bond between two like atoms of a non-metal or metalloid to those atoms.", "Electrons between the atoms, as in an electride, count as an atom's unless the density has a maximum there."], "structure": {"cell": {"a": 9.282, "b": 5.678, "c": 9.787}, "sites": [["Ag", "2a", 0, 0, 0], ["Ga", "2a", 0, 0, 0.5013], ["Al", "2b", 0.5, 0, 0.1665], ["Al", "2b", 0.5, 0, 0.6668], ["Al", "4c", 0.25, 0, 0.832], ["Al", "4c", 0.2508, 0, 0.3331], ["Al", "4d", 0, 0.2492, 0.2508], ["Al", "4e", 0.5, 0.2508, 0.4168], ["Al", "8f", 0.2508, 0.2488, 0.5842]], "relaxed_in": "r²SCAN", "starting_structure": "a calculated one from the Alexandria database"}, "values": {"mean_charges_e": {"Ag": -1.01, "Ga": -0.72, "Al": 0.12}, "charges_of_unlike_sites_e": {"Al1": -0.03, "Al2": -0.06, "Al3": 0.17, "Al4": 0.1, "Al5": 0.25, "Al6": 0.01, "Al7": 0.19}, "mean_basin_volumes_Å3": {"Ag": 21.0, "Ga": 19.3, "Al": 15.5}}, "ground_state": {"method": "r²SCAN", "program": "our DFT code", "energy_above_hull_meV_per_atom": 43, "magnetic_order": "none"}, "run_times": {"this_property": ["Our DFT code, r²SCAN single point with Bader charges (16 atoms, 864 k-points): 23 s on 16 vCPUs (AMD EPYC)."]}}